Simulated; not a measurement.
{"formula": "MnFe2", "space_group": "I4/mmm", "property": "electric field gradients and quadrupole couplings", "method": {"name": "r²SCAN", "program": "dft", "known_error": "In our tests on 74 crystals, none a known magnet or with a U, 83 quadrupole couplings lay typically 10% from the measured ones, but small ones can be far off, and in four salts with nearly degenerate d orbitals Fe's Mössbauer splittings were mostly 1.6 to 3 times too large."}, "notes": ["The gradients are for atoms at rest. Vzz is the tensor's principal value of largest size. A coupling is the size of eQVzz/h, for the isotope's tabulated quadrupole moment Q (Stone, IAEA, INDC(NDS)-0833, 2021).", "The remaining notes are on the crystal's structure and ground state.", "r²SCAN puts the magnetic metals Cr, Fe and Co too low in energy beside many of their compounds, so one that has been made can seem unstable, most of all where that element is among its competing phases.", "r²SCAN can give a metal moments that are too large, or that the real one lacks, and can choose the wrong order.", "r²SCAN's large moments on Mn made several metals' volumes over 5% too large in our tests."], "caution": "Some of these results are doubtful; see the notes after them.", "values": {"sites": {"Mn": {"Vzz_1e21_V_per_m2": 0.05, "asymmetry": 0.0, "Vzz_axis": "along c (towards a neighbouring Fe)", "isotope": "55Mn", "quadrupole_coupling_size_MHz": 0.407, "highest_NQR_line_MHz": 0.122}, "Fe": {"Vzz_1e21_V_per_m2": 2.38, "asymmetry": 0.0}}}, "structure": {"cell": {"a": 2.94, "c": 8.5}, "sites": [["Mn", "2a", 0, 0, 0], ["Fe", "4e", 0, 0, 0.3272]], "relaxed_in": "r²SCAN", "starting_structure": "a calculated one from the Alexandria database"}, "ground_state": {"method": "r²SCAN", "program": "dft", "energy_above_hull_meV_per_atom": 101, "magnetic_order": "antiferromagnetic"}, "notes_on_the_results": {"notes": ["By Löwdin's projections, Mn's d orbitals hold 5.73 electrons, and dxy + dx²−y² − (dxz + dyz)/2 − dz² is +0.06, with z along the axis of Vzz. These counts move charge from anions to cations, so they compare only between sites with like neighbours, and to about 0.03 electron. A positive imbalance makes Vzz more positive, but uneven p orbitals, which aren't counted, often outweigh it.", "At Fe, a coarser mesh of k-points may change the gradient by up to a quarter, or by 0.04 × 10²¹ V/m² where it is small.", "The gradients are those of the magnetic state, whose order, uneven filling of the orbitals or slight distortion can give a site a gradient or an asymmetry that the structure's symmetry forbids. Where it makes a site's atoms differ, the largest is given. Vzz runs from +0.55 to +2.38 at Fe. An NQR line leaves out the hyperfine field of that order, which would split it.", "The remaining notes are on the crystal's structure and ground state.", "The crystal's relaxation began in space group Cmcm with 6 atoms in the primitive cell, and ended within 0.03 Å of the higher symmetry of space group I4/mmm.", "Against the structure on which the magnetic orders were first compared, the lowest one's relaxation strains the crystal by up to 3.1% and shifts atoms by up to 0.09 Å."]}, "run_times": {"this_property": ["r²SCAN single point with electric field gradients, 2 runs (12 atoms, spin-polarised): 23 s (576 k-points) and 34 s (1,210 k-points) on 16 vCPUs (AMD EPYC).", "r²SCAN single point (12 atoms, 576 k-points, spin-polarised): 28 s on 16 vCPUs (AMD EPYC).", "Together these used 23 vCPU-minutes."]}}